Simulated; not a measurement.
{"formula": "CoS2", "space_group": "Pa-3", "property": "the elastic constants, and the bulk, shear and Young's moduli", "method": {"name": "small strains, starting from the crystal as relaxed in vdW-DF2", "program": "VASP 6.6.1", "run_in": "vdW-DF2", "as_run": ["VASP strained the relaxed crystal, in vdW-DF2."], "in_general": "The cell is strained slightly along each independent direction, its atoms are relaxed, and the elastic constants are read from the stresses, in the ground state's own method and magnetic order. The moduli are Hill's means for a dense polycrystal at 0 K. They say how a perfect crystal gives at first, and nothing of when it yields or breaks. Our DFT code, VASP or ABINIT gives the forces and stresses, and our own scripts fit the constants to them. Outside our DFT code they also relax the atoms, and they correct VASP's stress for its cutoff.", "caveats": ["The ground state's runs didn't search the filling of the open d or f shell, so a state of lower energy, perhaps with a gap, may have been missed."]}, "notes": ["VASP strained the relaxed crystal, in vdW-DF2."], "structure": {"cell": {"a": 5.748}, "sites": [["Co", "4a", 0, 0, 0], ["S", "8c", 0.3909, 0.3909, 0.3909]], "relaxed_in": "vdW-DF2", "starting_structure": "a measured one from the Crystallography Open Database"}, "values": {"bulk_modulus_in_GPa": 88, "shear_modulus_in_GPa": 41, "Young's_modulus_in_GPa": 107}, "notes_on_the_results": {"notes": ["Elastic constants in GPa (atoms relaxed under strains of about 2%): C₁₁ = 124, C₁₂ = 69.5, C₄₄ = 54.6.", "A polycrystal, by Hill's mean: bulk modulus 87.8 GPa, shear modulus 41.4 GPa, Young's modulus 107 GPa, Poisson's ratio 0.30."]}, "run_times": {"this_calculation": ["The learned potential PET-OMat, finite-difference Hessian to precondition DFT's relaxation, 3 runs (12 atoms): 10 s each on 4 vCPUs (AMD EPYC), summing to 30 s.", "VASP, vdW-DF2 relaxation in a fixed cell for the elastic constants, 3 runs (12 atoms, 10×10×10 k-mesh, spin-polarised): from 10 min (2 steps) to 92 min (3 steps) on 16 vCPUs (AMD EPYC), summing to 2.6 h.", "Together these used 42 vCPU-hours."]}}